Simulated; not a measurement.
{"formula": "RbK2MnCl6", "space_group": "P2_1/c", "property": "electric field gradients and quadrupole couplings", "method": {"name": "r²SCAN+U+rVV10 (U = 1.7 eV on Mn)", "program": "dft", "known_error": "In our tests on 74 crystals, none a known magnet or with a U, 83 quadrupole couplings lay typically 10% from the measured ones, but small ones can be far off, and in four salts with nearly degenerate d orbitals Fe's Mössbauer splittings were mostly 1.6 to 3 times too large."}, "notes": ["The gradients are for atoms at rest. Vzz is the tensor's principal value of largest size. A coupling is the size of eQVzz/h, for the isotope's tabulated quadrupole moment Q (Stone, IAEA, INDC(NDS)-0833, 2021). A site's number counts its element's sites in the structure's order.", "The gradients are those of the magnetic state, whose order, uneven filling of the orbitals or slight distortion can give a site a gradient or an asymmetry that the structure's symmetry forbids. Where it makes a site's atoms differ, the largest is given. An NQR line leaves out the hyperfine field of that order, which would split it.", "The remaining notes are on the crystal's structure and ground state.", "In our tests on five chlorides and bromides, the gap in r²SCAN with a U was up to 1.5 eV too narrow.", "r²SCAN+U+rVV10 can choose the wrong magnetic order, or give one to a crystal that really has none."], "caution": "Some of these results are doubtful; see the notes after them.", "structure": {"cell": {"a": 7.109, "b": 7.957, "c": 11.936, "beta": 122.35}, "sites": [["Rb", "2a", 0, 0, 0], ["K", "4e", 0.2052, 0.0799, 0.7422], ["Mn", "2d", 0.5, 0, 0.5], ["Cl", "4e", 0.1909, 0.1552, 0.4608], ["Cl", "4e", 0.256, 0.7317, 0.4077], ["Cl", "4e", 0.4241, 0.0686, 0.2913]], "relaxed_in": "r²SCAN+U+rVV10 (U = 1.7 eV on Mn)", "starting_structure": "a calculated one from the Alexandria database"}, "values": {"sites": {"Rb": {"Vzz_1e21_V_per_m2": 3.21, "asymmetry": 0.86, "isotope": "87Rb", "quadrupole_coupling_size_MHz": 10.4, "highest_NQR_line_MHz": 5.78}, "K": {"Vzz_1e21_V_per_m2": 1.15, "asymmetry": 0.83, "isotope": "39K", "quadrupole_coupling_size_MHz": 1.68, "highest_NQR_line_MHz": 0.932}, "Mn": {"Vzz_1e21_V_per_m2": -4.68, "asymmetry": 0.2, "isotope": "55Mn", "quadrupole_coupling_size_MHz": 37.3, "highest_NQR_line_MHz": 11.1}, "Cl1": {"Vzz_1e21_V_per_m2": 14.5, "asymmetry": 0.06, "Vzz_axis": "towards a neighbouring Mn", "isotope": "35Cl", "quadrupole_coupling_size_MHz": 28.7, "highest_NQR_line_MHz": 14.4}, "Cl2": {"Vzz_1e21_V_per_m2": 5.97, "asymmetry": 0.26, "Vzz_axis": "towards a neighbouring Mn", "isotope": "35Cl", "quadrupole_coupling_size_MHz": 11.8, "highest_NQR_line_MHz": 5.97}, "Cl3": {"Vzz_1e21_V_per_m2": 15.7, "asymmetry": 0.04, "Vzz_axis": "towards a neighbouring Mn", "isotope": "35Cl", "quadrupole_coupling_size_MHz": 31.0, "highest_NQR_line_MHz": 15.5}}}, "ground_state": {"method": "r²SCAN+U+rVV10", "program": "dft", "energy_above_hull_meV_per_atom": 53, "magnetic_order": "ferromagnetic", "kind_of_order_is_decided_in_this_method": false}, "notes_on_the_results": {"notes": ["By Löwdin's projections, Cl1's p orbital along the axis of Vzz holds 1.71 electrons, and the two across it 1.95 each on average; Cl2's p orbital along the axis of Vzz holds 1.86 electrons, and the two across it 1.95 each on average; Cl3's p orbital along the axis of Vzz holds 1.69 electrons, and the two across it 1.95 each on average. These counts move charge from anions to cations, so they compare only between sites with like neighbours, and to about 0.03 electron. In our tests such counts followed large changes of a gradient, but not always those of about 10%.", "Where the asymmetry is near 1, Vzz's sign and axis say little.", "The remaining notes are on the crystal's structure and ground state.", "The magnetic order is undecided, since the lowest states are too close to rank with confidence. The spins lie 7.1 Å or more apart and hardly couple, so they would be paramagnetic at all but the lowest temperatures.", "The gap depends on the order: in r²SCAN+U+rVV10 and on the same k-points, another state, with opposed spins and no net moment, has a gap that is 0.10 eV wider.", "The electrons with a U may settle in several states, and this is the lowest that a search found in this cell."]}, "run_times": {"this_property": ["r²SCAN+U+rVV10 single point with electric field gradients (20 atoms, 72 k-points, spin-polarised): 75 s on 16 vCPUs (Intel Xeon).", "r²SCAN+U+rVV10 single point (20 atoms, 72 k-points, spin-polarised): 1.7 min on 16 vCPUs (Intel Xeon).", "Together these used 47 vCPU-minutes."]}}